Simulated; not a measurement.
{"formula": "GeSb2Te4", "space_group": "R3m", "property": "self-trapping of a carrier as a small polaron", "of": {"carrier": "electron"}, "method": {"name": "r²SCAN+rVV10 supercell at one k-point, searched from several distortions in PBEsol, with the carrier's self-interaction avoided by taking its energy from an orbital of the distorted, neutral cell and its forces from a run with a twentieth of it", "program": "VASP 6.6.1, with our DFT code for the permittivities", "known_error": "In 34 cases in oxides and halides, of which only three were free holes, it agreed with measurement on whether a carrier traps itself."}, "notes": ["A starting distortion around a single atom was calculated for Sb, and for no other element.", "Only a few of the crystal's bonds and sites were distorted, so a trap elsewhere isn't ruled out.", "The values leave out spin–orbit coupling.", "The remaining notes are on the crystal's structure and ground state.", "Without spin–orbit coupling, a narrow gap in r²SCAN+rVV10 of a compound of Sb, Te, Hg or Tl can be too wide as well as too narrow.", "With spin–orbit coupling a gap in r²SCAN+rVV10 is usually too narrow, so it needn't be nearer the real one than the gap without."], "caution": "The crystal's structure or ground state is in some doubt; see the notes after the results.", "structure": {"cell": {"a": 4.243, "c": 41.948}, "sites": [["Ge", "3a", 0, 0, 0], ["Sb", "3a", 0, 0, 0.1452], ["Sb", "3a", 0, 0, 0.5739], ["Te", "3a", 0, 0, 0.2821], ["Te", "3a", 0, 0, 0.4379], ["Te", "3a", 0, 0, 0.7], ["Te", "3a", 0, 0, 0.8603]], "relaxed_in": "r²SCAN+rVV10", "starting_structure": "a calculated one from the Materials Project"}, "values": {"trapping_energy_eV": 0.0}, "ground_state": {"method": "r²SCAN+rVV10", "program": "our DFT code", "energy_above_hull_meV_per_atom": 15, "magnetic_order": "none"}, "notes_on_the_results": {"notes": ["The supercell has 49 atoms, and its images lie 11.2 Å apart. In that cell, at one mean-value k-point, away from Γ, VASP relaxed four starting distortions with PBEsol, in which none bound the electron, and then the likeliest of them with r²SCAN+rVV10. In r²SCAN+rVV10, at that k-point, the undistorted cell's lowest empty orbital is 51% on Sb, 41% on Te and 8% on Ge, counting only what lies within spheres about the atoms, which would miss much of it if it is s-like.", "No self-trapped electron was found. From the likeliest starting structure it spread too far to count as localised in both functionals, even when the forces that it exerts on the atoms were artificially increased. So the trapping energy is given as 0. A large polaron, wider than the cell, isn't ruled out.", "The remaining notes are on the crystal's structure and ground state.", "Another structure of this formula, one from Alexandria in space group R-3m, lies 7 meV per atom below the crystal."]}, "run_times": {"this_property": ["Our DFT code, r²SCAN single point, 2 runs (7 atoms): 5 s (49 k-points) and 8 s (196 k-points) on 4 vCPUs (AMD EPYC 9R45).", "Our DFT code, r²SCAN single point with band energies, 3 runs (7 atoms, 121 k-points): from 6 s (bands at 3 k-points) to 14 s (bands at 88 k-points) on 4 vCPUs, summing to 30 s.", "Our DFT code, r²SCAN DFPT permittivity and Born charges with their ground state (7 atoms, 49 k-points): 4.8 min on 4 vCPUs (Intel Xeon 6975P-C).", "Our DFT code, r²SCAN DFPT Γ-point phonons with their ground state (7 atoms, 49 k-points): 14 min on 4 vCPUs (AMD EPYC 9R45)."]}}